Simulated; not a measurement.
{"formula": "Co3O4", "space_group": "Fd-3m", "property": "relaxed structure and ground state", "method": {"name": "PBEsol", "program": "dft", "in_general": "The crystal is relaxed with density functional theory in a plane-wave PAW code, using PBEsol, a GGA functional, with spin. DFT starts from a learned potential's guess (PET-MAD or PET-OMat) where that lies near the starting structure, and from the starting structure too where the guess goes far. A few collinear magnetic orders are tried wherever a moment survives, and the relaxation keeps the starting symmetry unless such an order lowers it. All this is at 0 K, for perfectly ordered crystals, without zero-point energy, spin–orbit coupling, a Hubbard U or long-range dispersion forces."}, "values": {"volume_Å3_per_atom": 9.09, "density_g_per_cm3": 6.29, "formation_energy_eV_per_atom": -1.069, "band_gap_eV": 0.2, "least_direct_gap_eV": 0.2, "magnetic_order": "antiferromagnetic", "net_spin_moment_μB_per_formula_unit": 0.0, "largest_atomic_spin_moment_μB": 2.01}, "structure": {"origin_choice": 2, "cell": {"a": 7.984}, "sites": [["Co", "8a", 0.125, 0.125, 0.125], ["Co", "16d", 0.5, 0.5, 0.5], ["O", "32e", 0.2625, 0.2625, 0.2625]], "relaxed_in": "PBEsol", "starting_structure": "a measured one from the Crystallography Open Database", "before_relaxation": {"space_group": "Fd-3m", "origin_choice": 2, "cell": {"a": 8.082}, "sites": [["Co", "8a", 0.125, 0.125, 0.125], ["Co", "16d", 0.5, 0.5, 0.5], ["O", "32e", 0.2627, 0.2627, 0.2627]]}}, "measured": ["Measured at 301 K: a = 8.082 Å (Physics and Chemistry of Minerals 17, 168, 1990; COD 9005887). The relaxed volume is 3.6% smaller. In the measured cell, the relaxed fractional coordinates put every atom within 0.01 Å of its measured place."], "notes_on_the_results": {"notes": ["Relaxed Co₃O₄: space group Fd-3m, 14 atoms in the primitive cell, 9.09 Å³ per atom, 6.29 g/cm³", "Neighbours: Co1 has 4 O at 1.90 Å [CoO₄ tetrahedron]. Co2 has 6 O at 1.90 Å [CoO₆ octahedron, angles 84 to 96°]. O has 4 Co at 1.90 Å. The shortest Co–Co distance is 2.82 Å.", "Formation energy: −1.069 eV per atom, from ferromagnetic hcp Co (space group P6_3/mmc) and O₂ molecules.", "Magnetism: antiferromagnetic, with no net moment. Spins are opposed in all of the Co1–Co1 pairs at 3.46 Å. The spins form alternating (100) layers, 2.0 Å apart. The moments within atomic spheres, whose radii are about 0.4 of each atom's shortest bond and so grow with it, are Co1 ±2.01, O ±0.05 μB.", "This is the lowest state found from 11 collinear starts. On the structure relaxed from parallel spins, rougher runs with fewer k-points give the states these energies in meV per magnetic atom, by the share of Co1–Co1 pairs that are opposed: this order (all at 3.46 Å), −42; 3/4 at 3.46 Å, −28; half at 3.46 Å, −19.9; parallel, 0. With the full k-points, and relaxed only where that promised a gain, this state lies 42 meV per magnetic atom below parallel spins. Relaxing this order promised next to no gain, so its structure is the one to which the parallel start relaxed. The list leaves out further states, from +6.5 up. The atoms that count as magnetic here are 1/3 of the Co.", "Band gap (PBEsol): 0.20 eV, direct, at X."]}, "run_times": {"this_calculation": ["PBEsol single point, 16 runs: from 1 s (14 atoms, 5×5×5 k-mesh, light settings) to 55 s (14 atoms, 5×5×5 k-mesh, spin-polarised, light settings) on 4 vCPUs, summing to 4.0 min.", "PBEsol relaxation (14 atoms, 5×5×5 k-mesh, spin-polarised, 5 steps): 28 s on 4 vCPUs (Intel Xeon).", "PBEsol single point with band energies, 2 runs (14 atoms, 7×7×7 k-mesh, spin-polarised): 34 s (bands at 46 k-points) and 42 s (bands at 4 k-points) on 4 vCPUs.", "Together these used 23 vCPU-minutes."]}}